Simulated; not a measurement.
{"formula": "MnAlCrO4", "space_group": "Imma", "property": "lattice thermal conductivity", "of": {"temperature_K": 300}, "method": {"name": "the phonons' Boltzmann equation with three-phonon, four-phonon and isotope scattering but none by spins, and wave-like tunnelling between branches, on forces from r²SCAN+U", "program": "The DFT code, phono3py 4.13 and FourPhonon 1.3, with our own scripts for the force constants", "known_error": "In our test of r²SCAN near 300 K on 44 crystals that are bonded in three dimensions, it lay typically 13% above single crystals' measured values and 50% above polycrystals', and one in ten was off by a factor of 2. None of those was a metal or a magnet, or held hydrogen."}, "notes": ["The conductivity is a mean over directions, for the perfect lattice as it is at 0 K, whether or not that survives to this temperature.", "The force constants were fitted to the forces in 100 randomly displaced supercells, with Born charges found by perturbation theory with PBEsol+U, on the crystal as relaxed in that, with a U of 2.8 eV on Cr and 3.9 eV on Mn.", "The forces are those of the ferrimagnetic state that was calculated, at 0 K. Heat that the spins carry is left out, and so is their scattering of phonons. That scattering would lower the lattice's part, above all where the spins are disordered. In our test at 300 K, MnF₂, MnO and MnTe, and NiO and Fe₂O₃ with a U, came out at 0.7 to 1.4 times their measured conductivities, but Cr₂O₃ at 3.4 times.", "The strongest bonds set the cubic forces' share, which says little of a loosely held atom.", "The carriers' medians are weighted by the heat that each mode carries, and that of the free path needn't be the product of the other two. These medians follow whichever modes still carry the heat, so more scattering can raise them.", "Branches are counted from the lowest at each wavevector.", "The phonons' mesh has 630 wavevectors, and a listed mode's share of the heat is that of all its equivalent wavevectors together. The modes nearest Γ also stand for the longer waves that the mesh misses, so their shares, and those of the lowest frequencies, depend on the mesh.", "Tunnelling between branches is in the conductivity, and is left out of the shares of the heat and of the medians.", "The crystal is taken as perfectly ordered, and any mixing of its elements on one kind of site, as in a solid solution, would usually lower the conductivity, and greatly if their masses differ widely.", "An element's sites are numbered in the order in which the structure lists them.", "The heat capacity and the diffusivity too are the vibrations' alone.", "Wavevectors q are in the reciprocal axes of the conventional cell.", "The remaining notes are on the crystal's structure and ground state.", "A non-collinear magnetic order, of which none was calculated, may be lower.", "In our tests on oxides, the gap in r²SCAN with a U missed measured ones by 0.5 eV on average, and was about as often too wide as too narrow.", "r²SCAN+U can choose the wrong magnetic order, or give one to a crystal that really has none."], "caution": "The crystal's structure or ground state is in some doubt; see the notes after the results.", "structure": {"cell": {"a": 5.796, "b": 5.972, "c": 8.33}, "sites": [["Mn", "4e", 0, 0.25, 0.6295], ["Al", "4c", 0.25, 0.25, 0.25], ["Cr", "4a", 0, 0, 0], ["O", "8h", 0, 0.0374, 0.2394], ["O", "8i", 0.2263, 0.25, 0.0211]], "relaxed_in": "r²SCAN+U (U = 1.7 eV on Mn and 1 eV on Cr)", "starting_structure": "a guess, made by putting other elements into another crystal's structure, and relaxing or resizing it with learned potentials"}, "values": {"conductivity_W_per_m_K": 27, "conductivity_by_axis_W_per_m_K": {"a": 26, "b": 29, "c": 25}, "isotopically_pure_conductivity_W_per_m_K": 27, "conductivity_in_100_nm_grains_W_per_m_K": 13, "conductivity_by_axis_within_one_100_nm_grain_W_per_m_K": {"a": 13, "b": 15, "c": 12}, "frequency_below_which_heat_is_carried_in_100_nm_grains_cm-1": {"50%": 125, "90%": 319}, "percent_of_heat_by_the_lowest_three_branches_in_100_nm_grains": 63, "lattice_thermal_diffusivity_mm2_per_s": 9.3, "isochoric_heat_capacity_MJ_per_m3_K": 2.86, "heat_carriers": {"median_free_path_nm": 97, "median_speed_km_per_s": 4.2, "median_lifetime_ps": 21, "percent_of_heat_capacity_that_carries_half_the_heat": 1.0}, "frequency_below_which_heat_is_carried_cm-1": {"50%": 94, "90%": 262}, "percent_of_heat_by_frequency_cm-1": {"0 to 50": 19, "50 to 100": 34, "100 to 150": 25, "150 to 200": 5, "200 to 250": 5, "250 to 300": 6, "300 to 350": 2, "over 350": 4}, "percent_of_heat_by_branch": {"1": 23, "2": 34, "3": 22, "4": 1, "5": 1, "6": 1, "7 to 42": 17}, "modes_that_carry_the_most_heat": [{"branch": 2, "at": "q = (1/9, 0, 0)", "equivalent_wavevectors": 2, "frequency_cm-1": 31, "speed_km_per_s": 4.9, "lifetime_ps": 220, "percent_of_heat": 2.7}, {"branch": 3, "at": "q = (0, 1/7, 0)", "equivalent_wavevectors": 2, "frequency_cm-1": 68, "speed_km_per_s": 8.3, "lifetime_ps": 53, "percent_of_heat": 2.5}, {"branch": 3, "at": "q = (1/9, 1/7, 1/5)", "equivalent_wavevectors": 8, "frequency_cm-1": 104, "speed_km_per_s": 7.4, "lifetime_ps": 20, "percent_of_heat": 2.2}, {"branch": 3, "at": "q = (1/9, 0, 1/5)", "equivalent_wavevectors": 4, "frequency_cm-1": 84, "speed_km_per_s": 7.9, "lifetime_ps": 32, "percent_of_heat": 2.2}, {"branch": 2, "at": "q = (0, 1/7, 0)", "equivalent_wavevectors": 2, "frequency_cm-1": 38, "speed_km_per_s": 4.8, "lifetime_ps": 130, "percent_of_heat": 2.1}, {"branch": 2, "at": "q = (1/9, 1/7, 1/5)", "equivalent_wavevectors": 8, "frequency_cm-1": 62, "speed_km_per_s": 4.8, "lifetime_ps": 46, "percent_of_heat": 2.1}, {"branch": 3, "at": "q = (1/9, 1/7, 0)", "equivalent_wavevectors": 4, "frequency_cm-1": 78, "speed_km_per_s": 7.6, "lifetime_ps": 32, "percent_of_heat": 2.1}, {"branch": 1, "at": "q = (0, 0, 1/5)", "equivalent_wavevectors": 2, "frequency_cm-1": 38, "speed_km_per_s": 4.6, "lifetime_ps": 130, "percent_of_heat": 1.9}], "heat_capacity_weighted_anharmonic_linewidth_percent_of_frequency": 0.77, "cubic_forces_at_classical_thermal_displacements_percent_of_harmonic": 14, "four_phonon_percent_of_heat_carrying_phonons_scattering": 3, "tunnelling_percent_of_conductivity": 2}, "ground_state": {"method": "r²SCAN+U", "program": "dft", "energy_above_hull_meV_per_atom": 0, "magnetic_order": "ferrimagnetic", "kind_of_order_is_decided_in_this_method": false}, "notes_on_the_results": {"notes": ["The conductivity would be 3% higher without four-phonon scattering, and unchanged in the relaxation-time approximation.", "Our own correction for the longest sound waves, which phono3py's mesh samples poorly, gives 13% of the conductivity.", "The grains' walls are taken to scatter every phonon. The conductivity in grains includes 0.43 W/(m K) of tunnelling, which was calculated again with the walls' scattering added to the modes' widths. The values by axis within one grain include tunnelling.", "By the fitted force constants, the lowest optical mode at Γ is 195 cm⁻¹, moving the atoms mostly along b, with 90% of its kinetic energy on Mn and 10% on O (10% on O1); and the lowest mode of the waves that double the cell, at q = (1/2, 0, 1/2), is 101 cm⁻¹, moving the atoms mostly along b, with 35% of its kinetic energy on Cr, 30% on O (18% on O2 and 12% on O1) and 26% on Mn. A mode can be low because its atoms are heavy, so these shares needn't show which atom is held most loosely.", "A separate calculation of its harmonic spectrum, by frozen waves, found no imaginary mode at its own wavevectors.", "The remaining notes are on the crystal's structure and ground state.", "The magnetic order is undecided, since the lowest states are too close to rank with confidence.", "The gap depends on the order: in r²SCAN+U and on the same k-points, another state, with opposed spins and no net moment, has a gap that is 0.34 eV wider."]}, "run_times": {"this_property": ["Drawing of randomly displaced supercells: 2 s on 4 vCPUs (AMD EPYC).", "r²SCAN+U single point, 102 runs (spin-polarised): from 11 s (42 atoms, 9 k-points) to 33 s (70 atoms, 9 k-points) on 16 vCPUs, summing to 33 min.", "r²SCAN+U single point, 2 runs (42 atoms, 6 k-points, spin-polarised): 26 to 27 s each on 4 vCPUs (AMD EPYC).", "PBEsol+U single point, 2 runs (14 atoms, spin-polarised): 9 s (4×4×4 k-mesh) and 20 s (300 k-points) on 4 vCPUs (AMD EPYC).", "PBEsol+U relaxation (14 atoms, 4×4×4 k-mesh, spin-polarised, 5 steps): 13 s on 4 vCPUs (AMD EPYC).", "PBEsol+U single point with band energies (14 atoms, 300 k-points, bands at 92 k-points, spin-polarised): 13 s on 16 vCPUs (AMD EPYC).", "PBEsol+U single point with band energies, 3 runs (14 atoms, 300 k-points, spin-polarised): from 18 s (bands at 7 k-points) to 21 s (bands at 28 k-points) on 4 vCPUs (AMD EPYC), summing to 59 s.", "PBEsol+U DFPT permittivity and Born charges with their ground state (14 atoms, 5×5×5 k-mesh, further k-points of its own for the field's response, spin-polarised): 26 s on 16 vCPUs (AMD EPYC).", "phono3py and FourPhonon, phonon Boltzmann transport with three-phonon scattering and randomly sampled four-phonon processes, after a fit of force constants to given forces (14 atoms, 630 three-phonon q-points): 3.9 min on 16 vCPUs (Intel Xeon).", "Together these used 10 vCPU-hours."]}}